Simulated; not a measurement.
{"material": "amorphous Si₆₄Al₃₆ oxynitride with 52% N", "nominal_atomic_percent": {"Al": 14.73, "N": 30.73, "O": 28.36, "Si": 26.18}, "how_its_cells_were_made": "The learned potential PET-MAD-S 1.6 cooled 6 melts of about 100 atoms (starting temperature 3700 to 4100 K) at 82 to 91 K/ps, with its pressure corrected to DFT's, to 45% of their starting temperature, and then to 300 K in a few ps. VASP, in r²SCAN+rVV10 without spin, then relaxed each glass's atoms and volume at 0 K. Springs kept the hot anions from pairing. So fast a quench leaves more disorder than a real glass has, and the composition may really crystallise or unmix.", "cell": "Number 4 of 6. One cell's values scatter about the glass's.", "atoms_in_the_cell": {"Al": 14, "N": 30, "O": 28, "Si": 26}, "structure": {"method": "A learned potential's quench, last relaxed in r²SCAN+rVV10 by our DFT code.", "cubic_cell_side_angstrom": 10.563, "positions_angstrom": {"Al": [[10.46, 7.97, 4.66], [7.37, 3.78, 6.62], [8.76, 5.9, 10.49], [5.16, 7.51, 10.34], [2.33, 5.85, 9.89], [9.16, 2.18, 9.48], [2.02, 2.0, 7.91], [2.66, 6.4, 4.03], [3.19, 2.53, 10.51], [1.66, 4.24, 5.93], [8.34, 10.1, 8.52], [3.92, 4.92, 1.3], [1.66, 0.28, 1.6], [3.56, 1.68, 5.15]], "N": [[0.44, 8.48, 9.0], [4.72, 9.95, 7.58], [7.78, 9.38, 2.1], [3.12, 10.38, 5.24], [10.18, 4.99, 9.6], [5.92, 3.59, 7.9], [3.68, 2.5, 3.5], [2.56, 5.06, 2.6], [3.89, 7.72, 4.11], [9.32, 7.56, 0.51], [7.3, 5.64, 6.43], [2.88, 2.95, 6.51], [7.32, 5.41, 9.4], [7.68, 0.64, 3.71], [2.91, 0.82, 0.33], [9.58, 9.64, 7.27], [6.73, 6.82, 3.79], [1.26, 2.09, 2.28], [6.59, 7.35, 0.87], [0.62, 7.57, 6.38], [1.79, 0.18, 7.73], [0.99, 7.02, 3.49], [8.99, 2.97, 2.87], [3.04, 9.9, 2.42], [5.38, 0.66, 1.81], [5.07, 1.74, 6.25], [10.51, 4.91, 1.74], [8.6, 3.36, 8.02], [2.14, 4.11, 0.01], [3.25, 8.12, 7.08]], "O": [[1.37, 6.85, 0.59], [10.16, 2.67, 0.38], [3.62, 2.4, 8.77], [5.87, 8.05, 5.99], [4.49, 9.06, 0.12], [7.55, 2.61, 10.18], [7.2, 0.6, 7.73], [3.98, 6.16, 10.5], [4.46, 3.18, 1.03], [5.3, 5.37, 2.18], [2.16, 5.99, 8.21], [5.79, 7.37, 8.43], [7.67, 2.91, 5.23], [10.1, 9.52, 3.88], [8.66, 7.25, 8.08], [1.25, 3.63, 4.4], [7.59, 9.34, 9.87], [6.31, 2.86, 3.01], [0.19, 4.66, 6.75], [0.76, 9.48, 0.9], [2.56, 5.79, 5.71], [9.74, 0.6, 1.92], [5.52, 9.45, 3.77], [8.84, 7.63, 5.26], [9.76, 0.53, 9.26], [0.52, 2.74, 8.48], [7.97, 5.32, 1.7], [8.9, 5.31, 4.14]], "Si": [[4.46, 2.9, 7.4], [7.28, 6.37, 7.98], [1.13, 6.07, 2.15], [0.3, 10.11, 8.33], [10.17, 2.13, 2.01], [4.96, 2.27, 2.36], [7.66, 2.33, 3.76], [7.87, 8.48, 0.66], [9.12, 4.64, 2.71], [6.53, 10.36, 2.74], [7.16, 3.75, 9.09], [5.54, 7.85, 4.39], [0.45, 4.13, 0.24], [0.29, 8.2, 0.12], [2.07, 6.91, 6.9], [3.02, 9.85, 6.89], [3.56, 9.41, 3.88], [10.17, 4.1, 8.11], [7.94, 6.35, 4.98], [4.02, 10.32, 1.03], [4.94, 8.27, 7.3], [2.17, 3.27, 3.14], [5.77, 0.57, 7.13], [6.6, 6.25, 2.14], [8.97, 10.22, 3.02], [10.02, 8.03, 7.54]]}}, "density": {"method": "The volume that VASP's r²SCAN+rVV10 gave after the learned potential's quench.", "known_error": "It was 4% from the measured density (root mean square) in 45 oxide glasses and dense films.", "g_per_cm3": 2.78}, "thermal_conductivity": {"method": "Calculated by the harmonic theory of Allen and Feldman, in r²SCAN+rVV10 without spin, by our plane-wave PAW DFT code. That relaxed the cell's atoms again at its volume, to 0.003 eV/Å, and found its force constants by perturbation theory, at 500 eV and Γ. They were interpolated to 4×4×4 wavevectors, with the long-ranged forces of the Born charges. A mode's diffusivity sums its couplings to the others by the heat flux, and we gave that sum's delta function a Gaussian's standard deviation of 1.7 meV, which is four spacings of the lower half of the modes. The modes have Bose–Einstein statistics, and the structure is frozen at every temperature. Anharmonicity, the long free paths of sound waves, any electrons' heat and a film's interfaces are left out.", "known_error": "It usually reads low, and it failed its check on films. For about 55 bulk oxide glasses at room temperature, it gave a median 0.8 of the measured value, and 0.65 to 1.1 for eight in ten. About a quarter of those were measured as diffusivities, which we multiplied by our own heat capacities. For 19 oxide and nitride films the median was 0.8 too, but that range was 0.5 to 1.6, and it predicted the changes between one laboratory's films no better than assuming none. In–Zn and In–Ga–Zn oxides read 0.45 to 0.75, and no oxide of Hf or Zr could be checked. Other temperatures are nearly unchecked, and the cold values can be much lower still, as Si₃N₄'s was at 100 K.", "cautions": ["Some of these results are doubtful; see the notes after them."], "at_300_k_w_per_m_k": 1.18, "along_x_y_and_z_at_300_k_w_per_m_k": [1.29, 1.21, 1.05], "by_temperature_w_per_m_k": {"100 K": 0.476, "150 K": 0.737, "200 K": 0.931, "250 K": 1.07, "300 K": 1.18, "400 K": 1.32, "500 K": 1.41, "600 K": 1.47}, "notes_on_the_results": {"cautions": ["In this cell, halving or doubling the Gaussian changes the value at 100 K by 11%."]}}, "dielectric_response": {"method": "Perturbation theory in r²SCAN+rVV10 by our DFT code, on a shifted 2×2×2 mesh, with the ions' part from the harmonic modes at Γ. One soft mode can dominate that part in a cell.", "known_error": "These weren't themselves checked against measurements. In 356 oxide cells both constants were a median 2% above those of a method in VASP, whose static constant erred by about 25% against measured oxides. That one was 1.6 to 1.8 times too high for five of nine films with much La or Zr, and only 0.4 to 0.6 of the four highest measured constants, those of Nb₂O₅, SrTa₂O₆, LaLuO₃ and a bismuth borate.", "electronic_dielectric_constant": 3.19, "static_dielectric_constant": 6.92, "mean_born_charges_e": {"Al": 2.78, "N": -2.2, "O": -1.93, "Si": 3.12}}, "run_times": ["r²SCAN+rVV10 relaxation, perturbation theory with a field and Allen–Feldman sums in our DFT code (98 atoms): 316 s on 16 vCPUs (AMD EPYC)."]}